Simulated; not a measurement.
{"formula": "Y4BSeS2", "space_group": "I-4m2", "property": "plasma frequency and Fermi velocity", "method": {"name": "r²SCAN", "program": "The DFT code and BoltzTraP2 26.3.1", "known_error": "In our tests on 28 metals, its plasma frequencies missed the measured ones by 13% in the median and were mostly too high, most of all in the magnets Fe and FeSn, at 1.7 and 2.6 times the measured."}, "notes": ["BoltzTraP2 interpolated the bands from 301 irreducible k-points. The sums over the Fermi surface are at 300 K, without spin–orbit coupling. The plasma frequency is Drude's, unscreened. All electrons are taken to have one mean free path λ, which isn't calculated. Correlations that make electrons heavier are left out."], "values": {"plasma_frequency_eV": 3.4, "rms_fermi_velocity_1e5_m_per_s": 6.33, "resistivity_times_mean_free_path_1e-16_ohm_m2": 27.9, "lowest_plasma_frequency_eV": 2.83, "highest_plasma_frequency_eV": 3.65, "resistivity_times_mean_free_path_along_best_axis_1e-16_ohm_m2": 25.3, "resistivity_times_mean_free_path_along_worst_axis_1e-16_ohm_m2": 35.0}, "structure": {"cell": {"a": 5.559, "c": 11.196}, "sites": [["Y", "4e", 0, 0, 0.2307], ["Y", "4f", 0, 0.5, 0.5042], ["B", "2a", 0, 0, 0], ["Se", "2c", 0, 0.5, 0.25], ["S", "2b", 0, 0, 0.5], ["S", "2d", 0, 0.5, 0.75]], "relaxed_in": "r²SCAN", "starting_structure": "a calculated one from the Alexandria database"}, "ground_state": {"method": "r²SCAN", "program": "dft", "energy_above_hull_meV_per_atom": 54, "magnetic_order": "none"}, "notes_on_the_results": {"notes": ["The plasma frequency is 3.65 eV in the ab plane and 2.83 along c, with a root mean square of 3.40. On their own k-mesh, these sums have 0.24 states per eV and atom at the Fermi level.", "The resistivity times λ is 25.3 × 10⁻¹⁶ Ω m² in the ab plane and 35.0 along c, with a harmonic mean of 27.9."]}, "run_times": {"this_property": ["r²SCAN single point with band energies, 2 runs (8 atoms, 245 k-points): 10 s (bands at 50 k-points) and 16 s (bands at 114 k-points) on 4 vCPUs (AMD EPYC).", "r²SCAN single point with band energies, 3 runs (8 atoms, 245 k-points): from 16 s (bands at 301 k-points) to 17 s (bands at 320 k-points) on 16 vCPUs (AMD EPYC), summing to 50 s.", "BoltzTraP2, band interpolation and Boltzmann transport, 3 runs (8 atoms, 6 bands): from 5 s (301 irreducible k-points) to 6 s (114 irreducible k-points) on 4 vCPUs (Intel Xeon), summing to 17 s.", "Together these used 16 vCPU-minutes."]}}